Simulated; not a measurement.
{"formula": "Mn3FeB4", "space_group": "Pm", "property": "magnetic ground state among collinear orders", "method": {"name": "r²SCAN", "program": "dft", "known_error": "On metals of V to Ni other than oxides and halides in our tests, it told rightly whether a magnet has a net moment or is an antiferromagnet in 82 of 96, made strong magnets' net moments 14% too large on average, and gave moments to 13 of 22 that have no magnetic order. Its competing phases and elements may have used one too. Put on one zero, their energies agreed within 0.13 meV per atom in nine of ten, but about one magnetic run in fifty ended in another state."}, "notes": ["The moments are spins alone, and a site's is that within a sphere whose radius is about 0.4 of its atom's shortest bond.", "A label such as Mn1 counts that element's sites, in the structure's order.", "The polarisation is averaged over about 0.1 eV.", "Moments that are too large can reverse the polarisation's sign, as they do in iron.", "r²SCAN puts the magnetic metals Cr, Fe and Co too low in energy beside many of their compounds, so one that has been made can seem unstable, most of all where that element is among its competing phases.", "In our tests r²SCAN made most magnetic metals' net moments too large, a few by over half. A weak moment can be several times too large, and even a large one may not be real."], "caution": "Some of these results are doubtful; see the notes after them.", "values": {"magnetic_order": "ferromagnetic", "kind_of_order_is_decided_in_this_method": true, "net_moment_μB_per_formula_unit": 8.23, "magnetisation_T": 1.45, "site_moments_μB": {"Mn1": 2.26, "Mn2": 2.23, "Mn3": 2.02, "Fe": 2.01, "B1": -0.09, "B2": -0.09, "B3": -0.1, "B4": -0.1}, "spin_polarisation_at_fermi_level_percent": 7, "list_of_orders": [{"order": "parallel spins", "energy_meV_per_magnetic_atom": 0}, {"order": "spins opposed in none of the Fe–Mn1 pairs at 2.61 Å, none of the Mn2–Mn3 pairs at 2.63 Å, half of the Fe–Mn2 pairs at 2.65 Å and none of the Mn1–Mn2 pairs at 2.92 Å", "energy_meV_per_magnetic_atom": 108}, {"order": "spins opposed in none of the Fe–Mn1 pairs at 2.61 Å and all of the Mn2–Mn3 pairs at 2.63 Å", "energy_meV_per_magnetic_atom": 109}, {"order": "spins opposed in all of the Fe–Mn1 pairs at 2.61 Å and none of the Mn2–Mn3 pairs at 2.63 Å", "energy_meV_per_magnetic_atom": 132}]}, "structure": {"cell": {"a": 4.091, "b": 2.943, "c": 5.496, "beta": 90.03}, "sites": [["Mn", "1a", 0, 0, 0], ["Mn", "1a", 0.2561, 0, 0.4961], ["Mn", "1b", 0.4995, 0.5, 0.848], ["Fe", "1b", 0.7565, 0.5, 0.3484], ["B", "1a", 0.4948, 0, 0.1378], ["B", "1a", 0.7616, 0, 0.6402], ["B", "1b", 0.2639, 0.5, 0.2076], ["B", "1b", 0.9944, 0.5, 0.7077]], "relaxed_in": "r²SCAN", "starting_structure": "a calculated one from the Open Quantum Materials Database"}, "ground_state": {"method": "r²SCAN", "program": "dft", "energy_above_hull_meV_per_atom": 3}, "notes_on_the_results": {"notes": ["By their coarse meshes of k-points, the list's energies can be several meV off.", "This is the lowest state found from 42 collinear starts. The list's distances and energies, per Mn or Fe atom, are from rougher runs with fewer k-points, on the structure relaxed from parallel spins. With the two compared states relaxed and with the full k-points, the best other state lies 100 meV per Mn or Fe atom higher. The list leaves out further states, from +119 up."]}}